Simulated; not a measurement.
{"formula": "TiNb3V8", "space_group": "P3m1", "property": "electron–phonon coupling and superconductivity", "method": {"name": "Harmonic phonons and their coupling to the electrons by linear response in r²SCAN, without spin–orbit coupling, and then the isotropic Eliashberg equations, with an assumed μ* of 0.13, the conventional value (arXiv:cond-mat/9604124), which we take at the phonons' root mean square energy", "program": "dft", "known_error": "In our tests on 39 superconductors it gave 0.3 to 5.5 times the measured transition temperature, and typically 1.3 times, on 20 its λ was typically 1.5 times the value inferred from experiment, and a few metals that hardly superconduct, or don't, got transitions of up to 12 K."}, "notes": ["The mesh of phonons stands for a supercell 12 Å wide. The electrons' smearing of 0.4 eV, with which the phonons were calculated, can hide a weak charge-density wave. For the sums over the Fermi surface, the phonons and their coupling were interpolated onto a much denser mesh.", "Spin fluctuations are left out, and if they are strong here they would lower the transition, or remove it.", "In our test, V and two compounds of Ni got three to five times their measured transitions, and other crystals that are rich in V, Cr or Ni may too.", "Our own script gets the gap at 0 K, which is Δ and not 2Δ, from the isotropic transition by Mitrović's fit, the coherence length from that gap, and the penetration depth from λ and the plasma energy, as means over directions for a crystal without defects."], "structure": {"cell": {"a": 5.069, "c": 8.062}, "sites": [["Ti", "1a", 0, 0, 0], ["Nb", "1a", 0, 0, 0.374], ["Nb", "1b", "1/3", "2/3", 0.499], ["Nb", "1b", "1/3", "2/3", 0.8763], ["V", "1c", "2/3", "1/3", 0.4366], ["V", "1c", "2/3", "1/3", 0.9376], ["V", "3d", 0.4969, 0.5031, 0.1861], ["V", "3d", 0.8365, 0.1635, 0.6881]], "relaxed_in": "r²SCAN", "starting_structure": "a calculated one from the Open Quantum Materials Database"}, "values": {"electron_phonon_coupling_lambda": 0.66, "lambda_by_the_element_that_moves": {"Ti": 0.05, "Nb": 0.19, "V": 0.41}, "three_lowest_branches_share_of_lambda_percent": 21, "most_strongly_coupled_share_of_the_zone_that_gives_half_of_lambda_percent": 47, "superconducting_temperature_K": 4.4, "superconducting_temperature_at_other_mu_star_K": {"0.10": 6.2, "0.16": 2.9}, "superconducting_temperature_anisotropic_K": 4.3, "superconducting_temperature_by_mcmillans_formula_K": 4.9, "superconducting_temperature_by_allen_and_dynes_formula_K": 5.0, "superconducting_gap_meV": 0.68, "gap_spread_percent": 36, "london_penetration_depth_nm": 100, "coherence_length_nm": 31, "sommerfeld_coefficient_with_phonon_enhancement_mJ_per_K2_per_mol_of_formula_units": 56, "states_of_both_spins_at_fermi_level_per_eV_per_atom": 1.19, "plasma_energy_eV": 2.4, "root_mean_square_fermi_speed_1e6_m_per_s": 0.17, "coupling_weighted_logarithmic_mean_phonon_energy_meV": 19, "coupling_weighted_root_mean_square_phonon_energy_meV": 23, "lambda_times_mean_square_phonon_energy_meV2": 340, "phonon_energy_below_which_half_of_lambda_lies_meV": 22, "highest_phonon_energy_meV": 42}, "ground_state": {"method": "r²SCAN", "program": "dft", "energy_above_hull_meV_per_atom": 21, "magnetic_order": "none"}, "notes_on_the_results": {"notes": ["The anisotropic transition temperature is from equations that let the gap vary over the Fermi surface, and follow the density of states away from the Fermi level. At a quarter of that temperature, the middle 90% of the states at the Fermi level have gaps of 0.54 to 0.77 meV, a spread of 36% of their mean.", "With an eighth of the points on the mesh for the Fermi surface, λ comes out within 1%, and the transition within 0.1 K. The full mesh's density of states is within 3% of the converged one. The phonons' own mesh wasn't refined. The phonons were calculated directly at none of the wavevectors that would double the primitive cell, so an instability there could be missed."]}, "run_times": {"this_property": ["r²SCAN single point, 2 runs (12 atoms): 16 s (75 k-points) and 78 s (600 k-points) on 4 vCPUs (Intel Xeon).", "r²SCAN relaxation (12 atoms, 288 k-points, 4 steps): 21 s on 16 vCPUs (Intel Xeon).", "r²SCAN DFPT electron–phonon coupling with its ground state, Boltzmann resistivity and Eliashberg equations (12 atoms, 243 k-points, 9-point q-mesh, 4,608-point fine k- and q-mesh): 54 min on 60 vCPUs (Intel Xeon).", "Together these used 54 vCPU-hours."]}}